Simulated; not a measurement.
{"formula": "Ta3RuB7", "space_group": "Cmcm", "property": "Bader charges", "method": {"name": "r²SCAN, with Bader's analysis of the density", "program": "our DFT code", "known_error": "In our tests on over 100 crystals, our DFT code's and VASP's mean charges of an element differed by 0.01 e in the median, and by about 0.3 e at most, in perchlorates, where our DFT code's match a calculation with all the electrons."}, "notes": ["Sites are numbered by element in the order of the structure's list, and are given only where an element's atoms differ by 0.05 e or more.", "A Bader charge is not an oxidation state: in a salt it's usually smaller, and in an alloy it also counts how the atoms share the space.", "Our own script averages the atoms' charges, and gives any maximum of the density on a bond between two like atoms of a non-metal or metalloid to those atoms.", "Electrons between the atoms, as in an electride, count as an atom's unless the density has a maximum there.", "The values leave out spin–orbit coupling."], "values": {"mean_charges_e": {"Ta": 1.56, "Ru": -0.1, "B": -0.65}, "charges_of_unlike_sites_e": {"Ta1": 1.48, "Ta2": 1.59, "B1": -0.93, "B2": -0.54, "B3": -0.54, "B4": -0.74}, "mean_basin_volumes_Å3": {"Ta": 11.9, "Ru": 12.2, "B": 7.9}}, "structure": {"cell": {"a": 3.242, "b": 14.362, "c": 8.869}, "sites": [["Ta", "4c", 0, 0.2487, 0.25], ["Ta", "8f", 0, 0.3911, 0.5549], ["Ru", "4c", 0, 0.4511, 0.25], ["B", "4c", 0, 0.0734, 0.25], ["B", "8f", 0, 0.0136, 0.5914], ["B", "8f", 0, 0.1346, 0.6492], ["B", "8f", 0, 0.2281, 0.5344]], "relaxed_in": "r²SCAN", "starting_structure": "a calculated one from the Alexandria database"}, "ground_state": {"method": "r²SCAN", "program": "our DFT code", "energy_above_hull_meV_per_atom": 113, "magnetic_order": "none"}, "run_times": {"this_property": ["Our DFT code, r²SCAN single point with Bader charges (22 atoms, 450 k-points): 31 s on 16 vCPUs (Intel Xeon)."]}}